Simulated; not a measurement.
{"formula": "Ca4Zn3F14", "space_group": "P-62m", "property": "piezoelectric response", "method": {"name": "r²SCAN, from the Berry phases and stresses of strained cells, the Born charges and the vibrations at Γ, at 0 K", "program": "dft", "known_error": "In our tests of r²SCAN on three crystals like wurtzite, d₃₃ was 2 to 20% from the measured one, and a soft crystal's coefficients, or those whose electrons' and atoms' parts largely cancel, can be much further off."}, "notes": ["The remaining notes are on the crystal's structure and ground state.", "The gap of a halide in r²SCAN is typically 25 to 35% too narrow, by our tests."], "structure": {"cell": {"a": 6.436, "c": 6.964}, "sites": [["Ca", "2c", "1/3", "2/3", 0], ["Ca", "2e", 0, 0, 0.2288], ["Zn", "3g", 0.4128, 0, 0.5], ["F", "2d", "1/3", "2/3", 0.5], ["F", "3f", 0.7365, 0, 0], ["F", "3g", 0.7671, 0, 0.5], ["F", "6i", 0.3862, 0, 0.2192]], "relaxed_in": "r²SCAN", "starting_structure": "a guess, made by putting other elements into another crystal's structure, and relaxing or resizing it with learned potentials"}, "values": {"largest_longitudinal_e_C_per_m2": null, "largest_longitudinal_d_pC_per_N": null, "largest_shear_d_pC_per_N": null, "size_of_hydrostatic_d_pC_per_N": null, "largest_longitudinal_g_mV_m_per_N": null, "largest_thickness_coupling_k2_percent": null, "largest_shear_thickness_coupling_k2_percent": null, "largest_clamped_film_e31f_C_per_m2": null, "largest_harvesting_figure_GPa": null, "e_C_per_m2": null, "d_pC_per_N": null}, "ground_state": {"method": "r²SCAN", "program": "dft", "energy_above_hull_meV_per_atom": 46, "magnetic_order": "none"}, "notes_on_the_results": {"notes": ["No reliable coefficients were found. The lowest vibration at Γ has a frequency of 12i cm⁻¹, which is within its error of zero, so the calculation can't tell whether the crystal would distort. That vibration's kinetic energy is 99% F."]}, "run_times": {"this_property": ["r²SCAN DFPT Γ-point phonons, permittivity and Born charges with their ground state (21 atoms, 4×4×4 k-mesh, further k-points of its own for the field's response): 35 s on 16 vCPUs (AMD EPYC)."]}}